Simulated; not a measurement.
{"formula": "CuMg2O3", "space_group": "C2/m", "property": "band gap", "method": {"name": "HSE06, without phonons or spin–orbit coupling", "program": "dft", "known_error": "In our tests on nine magnetic oxides of copper, HSE06's gap was always wider than the measured one, by 1.4 eV on average."}, "notes": ["Whether the gap is direct is judged in the zone of the magnetic cell, which is 4 times as large as the crystal's primitive cell and folds its bands.", "Excitations within a partly filled d shell can absorb light far below this gap.", "The remaining notes are on the crystal's structure and ground state.", "r²SCAN can choose the wrong magnetic order, or give one to a crystal that really has none."], "caution": "The crystal's structure or ground state is in some doubt; see the notes after the results.", "structure": {"cell": {"a": 9.27, "b": 4.115, "c": 3.043, "beta": 102.52}, "sites": [["Cu", "2a", 0, 0, 0], ["Mg", "4i", 0.3323, 0, 0.3323], ["O", "2b", 0, 0.5, 0], ["O", "4i", 0.1732, 0, 0.7184]], "relaxed_in": "r²SCAN", "starting_structure": "a calculated one from the Open Quantum Materials Database"}, "values": {"band_gap_eV": 3.45, "gap_type": "indirect", "least_direct_gap_eV": 3.6, "sizes_of_the_largest_moments_within_atomic_spheres_μB": {"Cu": 0.72}}, "ground_state": {"method": "r²SCAN", "program": "dft", "energy_above_hull_meV_per_atom": 60, "band_gap_eV": 1.03, "magnetic_order": "antiferromagnetic"}, "notes_on_the_results": {"notes": ["The remaining notes are on the crystal's structure and ground state.", "The crystal's relaxation began in space group Immm with 6 atoms in the primitive cell, and didn't keep that symmetry.", "Against the structure on which the magnetic orders were first compared, the lowest one's relaxation strains the crystal by up to 7.3% and shifts atoms by up to 0.14 Å."]}, "run_times": {"this_property": ["HSE06 single point with band energies (24 atoms, 36 k-points, bands at 10 k-points, spin-polarised): 67 s on 16 vCPUs (AMD EPYC)."]}}